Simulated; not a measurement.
{"formula": "Ca7SnN6", "space_group": "Ibam", "property": "relaxed structure and formation energy", "method": {"name": "r²SCAN", "program": "dft", "known_error": "On compounds other than oxides and halides in our tests, it missed measured formation enthalpies by 0.06 eV per atom and volumes by 1.6% on average. Its competing phases and elements may have used any of our builds. Put on one zero, their energies agreed within 0.13 meV per atom in nine of ten, but about one magnetic run in fifty ended in another state."}, "notes": ["A learned potential took the relaxation's first steps, and DFT finished it. No distortion of lower symmetry was looked for, except any that an order of spins or orbitals brings, so the crystal may be unstable against one.", "The values with spin–orbit coupling rest on a further run, with no atom moved. All the others leave it out.", "The hull is built from a list of measured and predicted phases of these elements, in the same method. Most of those were relaxed by a learned potential and then loosely by DFT, which in a few left the potential's cell as it was.", "A label such as Ca1 counts that element's sites, in the structure's order.", "The formation energy is relative to fcc Ca, grey Sn and N₂ molecules.", "Our list of phases has no other structure of this formula, so none was compared.", "The relaxed crystal is itself among the listed phases, one from the Materials Project.", "The gap in r²SCAN is typically 20 to 30% too narrow, by our tests."], "structure": {"cell": {"a": 6.338, "b": 11.767, "c": 12.668}, "sites": [["Ca", "4a", 0, 0, 0.25], ["Ca", "8j", 0.215, 0.0479, 0], ["Ca", "16k", 0.1215, 0.2773, 0.1268], ["Sn", "4b", 0.5, 0, 0.25], ["N", "8j", 0.1215, 0.848, 0], ["N", "16k", 0.2023, 0.3858, 0.3232]], "relaxed_in": "r²SCAN", "before_relaxation": {"source": "a calculated one from the Materials Project", "space_group": "Ibam", "cell": {"a": 6.381, "b": 11.849, "c": 12.776}, "sites": [["Ca", "4a", 0, 0, 0.25], ["Ca", "8j", 0.2157, 0.0476, 0], ["Ca", "16k", 0.1229, 0.2776, 0.1267], ["Sn", "4b", 0.5, 0, 0.25], ["N", "8j", 0.1208, 0.8483, 0], ["N", "16k", 0.2027, 0.3855, 0.3236]]}}, "values": {"formation_energy_eV_per_atom": -0.88, "energy_above_hull_meV_per_atom": 32, "cohesive_energy_eV_per_atom": 4.21, "band_gap_eV": 1.57, "gap_is_direct": false, "least_direct_gap_eV": 1.67, "density_g_per_cm3": 3.4, "volume_Å3_per_atom": 16.87, "magnetic_order": "none", "formation_energy_with_spin_orbit_eV_per_atom": -0.879, "band_gap_with_spin_orbit_eV": 1.57, "least_direct_gap_with_spin_orbit_eV": 1.67, "dimensions_of_bonding": 3, "is_polar": false, "nearest_neighbours_Å": {"Sn–N": 2.08, "Ca–N": 2.31}, "neighbours": {"Ca1": "4 N at 2.50 Å [CaN₄, with angles of 82, 115 and 136°]", "Ca2": "4 N (3 at 2.43 and 1 at 2.46 Å) [CaN₄, with angles of 92, 106, 111 and 134°]", "Ca3": "5 N at 2.31 to 2.84 Å [distorted CaN₅ square pyramid]", "Sn": "4 N at 2.08 Å [SnN₄ tetrahedron, angles 99 to 127°]", "N1": "6 Ca (3 at 2.43, 1 at 2.46 and 2 at 2.67 Å)", "N2": "1 Sn at 2.08 Å and 5 Ca (4 at 2.31 to 2.50 and 1 at 2.84 Å)"}, "shortest_distances_of_other_pairs_Å": {"Ca–Ca": 2.95, "Ca–Sn": 3.15}, "lowest_mixture_of_other_formulas": [{"formula": "Ca4SnN4", "space_group": "P-1", "share_of_atoms": 0.643, "formation_energy_eV_per_atom": -0.89, "structure_is_from": "the Materials Project"}, {"formula": "Ca3N2", "space_group": "Ia-3", "share_of_atoms": 0.357, "formation_energy_eV_per_atom": -0.953, "structure_is_from": "the Materials Project"}], "energy_above_that_mixture_meV_per_atom": 32}, "notes_on_the_results": {"notes": ["Through its 4 N, Ca1 shares edges with 2 Sn, and corners with 16 Ca (Ca–N–Ca 90 to 172°). Through its 4 N, Ca2 shares edges with 3 Ca, and corners with 12 Ca (Ca–N–Ca 90 to 172°) and 2 Sn. Through its 5 N, Ca3 shares edges with 6 Ca and 1 Sn, and corners with 10 Ca (Ca–N–Ca 93 to 172°) and 1 Sn. Through its 4 N, Sn shares edges with 6 Ca, and corners with 8 Ca.", "No moments survive from a start with parallel spins.", "The band gap is indirect, from a point near k = (0.44, 0, 0) to Γ. The least direct gap lies at Γ. Here k is in the reciprocal axes of the conventional cell."]}, "run_times": {"relaxation_and_ground_state": ["The learned potential PET-MAD, first guess at the structure, which DFT may not use (28 atoms): 12 s on 4 vCPUs (Intel Xeon).", "r²SCAN single point, 3 runs (28 atoms): from 12 s (3×3×3 k-mesh) to 29 s (24 k-points, spin-polarised) on 4 vCPUs, summing to 62 s.", "r²SCAN relaxation (28 atoms, 24 k-points, 5 steps): 24 s on 4 vCPUs (Intel Xeon 6975P-C).", "r²SCAN single point with band energies, 3 runs (28 atoms, 24 k-points): from 19 s (bands at 18 k-points) to 44 s (bands at 49 k-points) on 4 vCPUs, summing to 82 s.", "r²SCAN+SOC single point with band energies (28 atoms, 3×3×3 k-mesh, bands at 11 k-points): 39 s on 4 vCPUs (AMD EPYC 9R45).", "Together these used 15 vCPU-minutes."]}}